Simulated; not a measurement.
{"formula": "Ta2PdS6", "space_group": "C2/m", "property": "point defect", "of": {"defect": "Ti on Ta's site"}, "method": {"name": "r²SCAN+rVV10 supercell at one k-point, searched from several starting structures in PBEsol, corrected for its size, and set against HSE06's band edges", "program": "VASP 6.6.1, with our DFT code for the band edges and the permittivity, and pydefect 0.10.1 for the correction", "known_error": "Twenty-four acceptors' levels were 0.26 eV from measured ones on average, and mostly too deep; formation energies were 0.5 eV off for Schottky and Frenkel pairs, nearly all in halides, and a like calculation of neutral oxygen vacancies was 0.8 eV off; those tests had no host whose gap r²SCAN closes."}, "notes": ["Charges from +1 to −1 were calculated, in a supercell of 54 atoms whose images lie 9.8 Å apart. There, at one mean-value k-point, away from Γ, VASP relaxed eight defect structures with PBEsol, and then, with r²SCAN+rVV10, the best at each charge that the defect held. A relaxation stops, often at its first step in the second functional, once it is predicted to gain under 4 meV more in the first or 8 meV in the second, and that gain is counted. One that runs out of steps may have up to 50 meV left. The size correction (after Kumagai and Oba) uses a static permittivity of 6 to 62 by axis, from our DFT code's perturbation theory with r²SCAN. That functional gives this crystal next to no gap, so the permittivity is a rough one, from a coarse k-mesh that avoids the points of high symmetry, and with the response to a field in HSE06.", "The values leave out spin–orbit coupling."], "caution": "Some of these results are doubtful; see the notes after them.", "structure": {"cell": {"a": 11.893, "b": 3.278, "c": 9.992, "beta": 115.71}, "sites": [["Pd", "2a", 0, 0, 0], ["Ta", "4i", 0.3151, 0, 0.7059], ["S", "4i", 0.0128, 0, 0.241], ["S", "4i", 0.2172, 0, 0.1277], ["S", "4i", 0.3397, 0, 0.4592]], "relaxed_in": "r²SCAN+rVV10", "starting_structure": "a measured one from the Crystallography Open Database"}, "values": {"host_band_gap_eV": 0.3, "stable_charges": [0, -1], "transition_levels": [{"charges": "0/-1", "above_valence_band_eV": 0.01, "below_conduction_band_eV": 0.29, "kind": "shallow acceptor"}], "formation_energy_with_fermi_level_at_valence_band_top_eV": {"0": 0.66, "-1": 0.67}, "formation_energy_with_fermi_level_in_mid_gap_eV": 0.52, "growth_for_these_energies": {"favours_the_defect": "most", "chemical_potentials_from_elements_at_0_K_eV": {"Ti": -4.35, "Ta": -3.69}, "in_equilibrium_with": ["solid Ta₂Pd₃S₈ (structure by analogy)", "solid TiS₂ from the Materials Project", "solid TiS₃ from the Materials Project"]}}, "ground_state": {"method": "r²SCAN+rVV10", "program": "our DFT code", "energy_above_hull_meV_per_atom": 0, "magnetic_order": "none"}, "notes_on_the_results": {"notes": ["Aligned by the mean electrostatic potential, HSE06's valence-band top lies 0.30 eV below r²SCAN+rVV10's, and its conduction-band bottom 0.09 eV above r²SCAN+rVV10's, whose bands overlap by 0.08 eV with the supercell's settings. Since its bands meet or nearly do, r²SCAN+rVV10's edges needn't be the same states as HSE06's, so whatever rests on them is rough. Unless it is said below, a deep level stays put while those edges move, so its depth changes by that edge's shift.", "The level (0/−1) is shallow: no deeper state of its hole was found by a search that began in PBEsol, and a hydrogen-like model with a calculated band mass of 0.26 free-electron masses binds it by roughly 0.011 eV.", "At a charge of −1, it has 7 S at 2.45 to 2.59 Å, where Ta had 7 S at 2.48 to 2.60 Å.", "Where Ti has a partly filled d or f shell, its levels are less sure, since r²SCAN misplaces such a shell. This method can miss carriers that trap themselves on low-spin Co in its oxides, so it may miss one on Pd here, and a shallow level may in truth be deep.", "With the Fermi level at the valence-band top, the formation energy is 1.73 eV at a charge of +1. By these runs that charge is never stable, and in a larger cell the defect may not keep it.", "With so narrow a gap in r²SCAN the bands are far from parabolic, so the band mass is rough, and so is a shallow level's depth. Only the nearest neighbours are listed, so longer bonds may be left out.", "The remaining notes are on the crystal's structure and ground state.", "The ground state's bands, in r²SCAN+rVV10, touch or overlap only slightly, and that functional can close a real gap."]}, "run_times": {"this_property": ["Our DFT code, r²SCAN single point (9 atoms, 54 k-points): 6 s on 4 vCPUs (AMD EPYC).", "Our DFT code, r²SCAN single point (9 atoms, 525 k-points): 9 s on 16 vCPUs (AMD EPYC).", "Our DFT code, r²SCAN single point with band energies, 3 runs (9 atoms, 288 k-points): from 7 s (bands at 63 k-points) to 29 s (bands at 1,215 k-points) on 16 vCPUs, summing to 50 s.", "Our DFT code, r²SCAN single point with band energies (9 atoms, 288 k-points, bands at 25 k-points): 15 s on 4 vCPUs (AMD EPYC).", "Our DFT code, HSE06 single point with band energies, 3 runs (9 atoms, 108 k-points): from 2.1 min (bands at 6 k-points) to 2.4 min (bands at 11 k-points) on 16 vCPUs (AMD EPYC), summing to 6.8 min.", "Our DFT code, HSE06 single point (9 atoms, 108 k-points): 93 s on 16 vCPUs (AMD EPYC).", "Our DFT code, r²SCAN single point with band energies (9 atoms, 108 k-points, bands at 4 k-points): 9 s on 4 vCPUs (AMD EPYC).", "Our DFT code, r²SCAN DFPT permittivity and Born charges with their ground state, stopped by an error (9 atoms, 54 k-points): 68 s on 16 vCPUs (AMD EPYC).", "Our DFT code, HSE06 DFPT permittivity and Born charges with their ground state (9 atoms, 54 k-points): 29 min on 16 vCPUs (AMD EPYC).", "Our DFT code, r²SCAN DFPT Γ-point phonons with their ground state (9 atoms, 54 k-points): 3.5 min on 16 vCPUs (AMD EPYC).", "pydefect, finite-size charge corrections, 8 runs: 2 to 3 s each on 4 vCPUs, summing to 19 s.", "Its runs, timed or not, include those on the perfect crystal, and any on an element, but not those behind its hull of competing phases."]}}